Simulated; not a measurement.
{"formula": "VP", "space_group": "Pnma", "property": "electric field gradients and quadrupole couplings", "method": {"name": "r²SCAN", "program": "dft", "known_error": "In our tests on 74 crystals, none a known magnet or with a U, 83 quadrupole couplings lay typically 10% from the measured ones, but small ones can be far off, and in four salts with nearly degenerate d orbitals Fe's Mössbauer splittings were mostly 1.6 to 3 times too large."}, "notes": ["The gradients are for atoms at rest. Vzz is the tensor's principal value of largest size. A coupling is the size of eQVzz/h, for the isotope's tabulated quadrupole moment Q (Stone, IAEA, INDC(NDS)-0833, 2021).", "The gradients are those of the magnetic state, whose order, uneven filling of the orbitals or slight distortion can give a site a gradient or an asymmetry that the structure's symmetry forbids. Where it makes a site's atoms differ, the largest is given. An NQR line leaves out the hyperfine field of that order, which would split it."], "caution": "Some of these results are doubtful; see the notes after them.", "values": {"sites": {"V": {"Vzz_1e21_V_per_m2": 3.33, "asymmetry": 0.24, "Vzz_axis": "along b", "isotope": "51V", "quadrupole_coupling_size_MHz": 4.18, "highest_NQR_line_MHz": 0.891}, "P": {"Vzz_1e21_V_per_m2": -4.42, "asymmetry": 0.23}}}, "structure": {"cell": {"a": 5.541, "b": 3.2, "c": 6.109}, "sites": [["V", "4c", 0.0053, 0.25, 0.1912], ["P", "4c", 0.1915, 0.25, 0.5691]], "relaxed_in": "r²SCAN", "starting_structure": "a calculated one from the Alexandria database"}, "ground_state": {"method": "r²SCAN", "program": "dft", "energy_above_hull_meV_per_atom": 39, "magnetic_order": "antiferromagnetic"}, "notes_on_the_results": {"notes": ["By Löwdin's projections, V's d orbitals hold 4.03 electrons, and dxy + dx²−y² − (dxz + dyz)/2 − dz² is +0.10, with z along the axis of Vzz. These counts move charge from anions to cations, so they compare only between sites with like neighbours, and to about 0.03 electron. A positive imbalance makes Vzz more positive, but uneven p orbitals, which aren't counted, often outweigh it.", "At P, a coarser mesh of k-points may change the gradient by up to a quarter, or by 0.04 × 10²¹ V/m² where it is small.", "The remaining notes are on the crystal's structure and ground state.", "The crystal lies 39 meV per atom above another structure of this formula, a measured one (COD 1539250) in space group P6_3/mmc.", "DFT often gives a metal weak moments that the real one lacks, so this one's may not be real."]}, "run_times": {"this_property": ["r²SCAN single point with electric field gradients, 2 runs (8 atoms, spin-polarised): 2.1 min (1,728 k-points) and 5.0 min (3,696 k-points) on 16 vCPUs (Intel Xeon).", "r²SCAN single point (8 atoms, 792 k-points, spin-polarised): 98 s on 16 vCPUs (Intel Xeon).", "Together these used 2.3 vCPU-hours."]}}